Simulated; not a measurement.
{"capacitor": "A film of wurtzite ZnO (0001), 8 cation planes thick, at the polar bulk's lattice, between Co(0001) electrodes", "model": "It's a periodic stack at 0 K, which starts as one domain with abrupt, coherent interfaces, though the search may move their outermost anions. One slab of the electrode joins the film's top to the next image's bottom, which shorts the capacitor. The cell's area is 36.1 Å², each plane has 4 of the film's cations, and the electrodes are strained onto it. Unless a change is named, the film starts stoichiometric, in whole bilayers. Polarisation is counted from the flat, layered form's, so it points to the metal-polar face.", "method": "Plane-wave PAW DFT in VASP 6.6.1 at 520 eV, with 4 irreducible k-points, Gaussian smearing of 0.15 eV and collinear spin. For each face the learned potential PET-MAD proposed structures, from a basin-hopping search of the registry and the outermost atoms' places, at one orientation of the electrode. Where it found several low ones, they were ranked by three DFT steps each, in a film of 6 cation planes whose middle was held as in the bulk. The whole stack's atoms and its third cell vector were then relaxed in r²SCAN+rVV10, with PET-MAD proposing the steps. Every other method is a single point on that structure. A barrier is the distance from the Fermi level to the film's band edge, extrapolated to its outermost cations along the straight line of the electrostatic potential at its middle's atoms, whose slope is the field. In a polar (001) fluorite that line is fitted with a tail from each face, which falls to 31% a plane, so its field is the one that the middle would have without the faces' distortions. r²SCAN+rVV10's edges are those of a crystal that repeats the film's middle, on a Γ-centred mesh and without spin–orbit coupling. Each other method's edges are those, moved by its difference from r²SCAN+rVV10 in the bulk. r²SCAN+rVV10, PBEsol, LDA and RPBE, whose gaps are too small, are each self-consistent in the whole stack. The values with HSE06's edges keep r²SCAN+rVV10's potential and Fermi level in the stack. The polarisation is the Berry phase of the crystal that repeats the middle, and the displacement field adds the electrons' response to the film's field, by PBEsol's optical permittivity. A layer's offset is null where it lacks a fifth or more of the bulk's anions. A contact is a pair within 1.2 times the sum of its covalent radii, and isn't a bond where anions lie between two metals.", "known_errors": "These ideal interfaces miss our marks against measured ones, which are rough, oxidised and full of defects. Our 52 barriers with HSE06's edges are a mean of 0.6 eV (28%) off, counting three that we couldn't calculate as wholly wrong, and their changes between electrodes 0.47 eV (94%), with 71% of signs right. In GaN the Fermi level always came out too near the valence band, by up to 1.2 eV. In our own tests, HSE06 in the whole stack differed from its edges alone by a mean of 0.15 eV, and by up to 0.7 (25%). An electrode twice as thick moved two stacks' barriers by up to 0.07 eV (3%), and Quantum ESPRESSO matched VASP's PBEsol barriers to a mean of 0.01 eV (under 1%). The barriers' changes on switching also miss our mark. Eight are a mean of 0.7 eV (130%) from measured ones, which is worse than guessing no change. SrRuO₃'s screening length on BaTiO₃ is 2.1 and 3.4 times two measured ones. An electrode twice as thick moved two stacks' changes by 0.05 eV (14 and 10%). Faces of nearly the same energy can have very different barriers, and the search can miss a lower one. Between HfO₂, Hf₀.₅Zr₀.₅O₂ and ZrO₂ on one electrode, beyond the usual shift between those films, 30% of the barriers differed by over 0.25 eV (14% of their mean), and the worst by 2.5 eV, which can reverse the change on switching. So such a difference may come from the face that was found, and not from the film or electrode.", "numerical_checks": "The relaxation took 7 DFT points, and left a largest force of 0.028 eV/Å. A finer k-mesh moves PBEsol's barriers by up to 0.061 eV (8.6% of its gap), and the voltage across the film from 0.718 to 0.707 V (by 2%).", "doubts": ["Some of these results are doubtful; see the notes after them."], "the_film's_bulk": {"lattice": "stress-free", "atoms_in_its_cell": 4, "that_cell's_r²SCAN+rVV10_edges_A": [3.227, 3.227, 5.199], "angles_deg": [90.0, 90.0, 120.0], "gaps_eV": {"r²SCAN+rVV10": 1.19, "PBEsol": 0.71, "LDA": 0.76, "RPBE": 0.91, "HSE06": 2.55}, "the_polar_phase's_r²SCAN+rVV10_polarisation_across_the_film_uC_per_cm2": 85.2, "its_PBEsol_optical_permittivity": 4.97}, "the_electrodes": {"crystal": "hcp Co", "face": "Co(0001)", "r²SCAN+rVV10_bulk_a_b_c_A": [2.466, 2.466, 4.002], "principal_strains_to_fit_the_film_percent": [-1.1, -1.1], "atomic_planes": 6, "atoms_in_its_first_plane": {"Co": 7}}, "on_switching": {"about": "The downward state is the upward one inverted. Each polarity has its own lowest interfaces, so these include any change in their bonding or registry, which a real electrode may not follow. The effective screening length is ε₀ times the barrier's change over the displacement field's, and is negative where that bonding outweighs the imperfect screening.", "either_electrode": {"electron_barrier_with_the_polarisation_pointing_away_less_towards_it_eV": {"r²SCAN+rVV10": -1.01, "PBEsol": -0.72, "LDA": -0.72, "RPBE": -0.82, "the_methods_agree_in_sign": "yes", "PBEsol_on_a_finer_k-mesh": -0.71}, "r²SCAN+rVV10_effective_screening_length_A": -0.049}}, "polarised_upwards": {"outcome": "It stays polar, with 103% of the bulk's polarisation across its middle.", "between_the_outermost_cation_planes_A": 18.3, "barriers_at_the_bottom_and_top_eV": {"HSE06's edges on r²SCAN+rVV10's line-up": {"for_electrons": [-0.32, 0.69], "for_holes": [2.86, 1.86]}, "r²SCAN+rVV10": {"for_electrons": [-0.76, 0.24], "for_holes": [1.94, 0.94]}, "PBEsol": {"for_electrons": [-0.76, -0.04], "for_holes": [1.46, 0.75]}, "LDA": {"for_electrons": [-0.75, -0.03], "for_holes": [1.5, 0.78]}, "RPBE": {"for_electrons": [-0.72, 0.1], "for_holes": [1.62, 0.81]}, "PBEsol_on_a_finer_k-mesh": {"for_electrons": [-0.7, 0.01], "for_holes": [1.4, 0.69]}}, "upward_field_in_the_film_MV_per_cm": {"r²SCAN+rVV10": 5.5, "PBEsol": 3.9, "LDA": 3.9, "RPBE": 4.5}, "r²SCAN+rVV10_in_the_middle": {"upward_polarisation_of_its_structure_at_no_field_uC_per_cm2": 87.7, "upward_displacement_field_uC_per_cm2": 90.1, "strain_across_the_film_percent": 0.2}, "r²SCAN+rVV10_cation_planes_from_the_bottom": {"height_A": [0.0, 2.6, 5.21, 7.81, 10.42, 13.02, 15.63, 18.3], "cations'_offset_above_their_layer's_anions_A": [0.66, 0.65, 0.65, 0.65, 0.65, 0.64, 0.64, 0.72], "that_offset_in_the_bulk_A": [0.63, 0.63, 0.63, 0.63, 0.63, 0.63, 0.63, 0.63], "states_at_the_Fermi_level_per_eV_and_cation": [0.029, 0.013, 0.0079, 0.0041, 0.0019, 0.0012, 0.0071, 0.047], "cations'_mean_Bader_charge_e": [1.24, 1.26, 1.26, 1.26, 1.27, 1.27, 1.26, 1.01]}, "r²SCAN+rVV10_interfaces": {"bottom": {"outermost_cations_to_the_electrode's_first_plane_A": 2.6, "that_plane's_buckling_A": 0.1, "outermost_non-metals'_heights_beyond_those_cations_A": {"O": [0.49, 0.72, 0.72, 0.72]}, "contacts_from_the_film_to_the_electrode": [{"pair": "O–Co", "per_nm2": 19.4, "shortest_and_mean_A": [2.02, 2.19]}, {"pair": "Zn–Co", "per_nm2": 16.6, "shortest_and_mean_A": [2.74, 2.83]}], "Bader_charge_of_the_electrode's_nearer_half_e_per_nm2": 3.45, "outermost_non-metals'_mean_Bader_charges_e": {"O": -1.23}, "mean_moment_in_the_electrode's_first_plane_muB": 1.86, "search": "PET-MAD relaxed 192 structures, and DFT tried 3. In J/m² over the chosen one they had 0.05, 0.02, 0.00 in r²SCAN+rVV10, roughly, and -0.19, -0.17, 0.00 on PET-MAD."}, "top": {"outermost_cations_to_the_electrode's_first_plane_A": 2.3, "that_plane's_buckling_A": 0.18, "outermost_non-metals'_heights_beyond_those_cations_A": {"O": [-0.75, -0.71, -0.7, -0.7]}, "contacts_from_the_film_to_the_electrode": [{"pair": "Zn–Co", "per_nm2": 33.3, "shortest_and_mean_A": [2.5, 2.73]}], "Bader_charge_of_the_electrode's_nearer_half_e_per_nm2": -0.86, "outermost_non-metals'_mean_Bader_charges_e": {"O": -1.24}, "mean_moment_in_the_electrode's_first_plane_muB": 1.84, "search": "PET-MAD relaxed 192 structures, and DFT tried 4. In J/m² over the chosen one they had 0.01, 0.00, 0.31, 0.01 in r²SCAN+rVV10, roughly, and -0.14, 0.00, 0.12, 0.15 on PET-MAD."}}, "r²SCAN+rVV10_structure": {"formula": "Zn32O32Co42", "cell_A": [[6.455, 0.0, 0.0], [-3.227, 5.59, 0.0], [-1.353, 2.124, 33.215]], "only_these_atoms_are_printed": "those from 0.7 Å inside the outermost cations' planes to 3.7 Å outside", "atoms_x_y_z_A": "Co 2.18 3.35 -2.62; Co -2.09 4.14 -2.61; Co -0.18 2.58 -2.61; Co 0.24 4.87 -2.61; Co 3.98 1.70 -2.61; Co 5.75 0.20 -2.61; Co 1.65 0.94 -2.51; O 0.07 3.74 -0.72; O 4.87 0.93 -0.72; O 3.26 3.76 -0.72; O 1.66 0.94 -0.49; Zn -1.57 2.81 -0.06; Zn 0.03 0.01 0.02; Zn 3.28 0.00 0.02; Zn 1.66 2.82 0.02; Zn 1.74 0.97 18.29; Zn 0.05 3.68 18.29; Zn 3.25 3.78 18.29; Zn 4.91 0.94 18.34; Co 1.69 2.79 20.49; Co 2.15 5.18 20.58; Co 3.52 1.19 20.58; Co -0.61 2.00 20.58; Co 4.03 3.58 20.66; Co 1.21 0.36 20.67; Co -0.17 4.42 20.67"}}, "notes_on_the_results": {"doubts": ["In this stack, the top electrode's plane 1, counted from the film, slid over the next by 1.4 Å, out of its crystal's stacking.", "In this stack, in r²SCAN+rVV10 a band edge at a face is past the Fermi level, so carriers have spilled into the film. "]}, "run_times": ["r²SCAN+rVV10 relaxation of the film's bulk crystal in VASP (4 atoms): 208 s on 32 vCPUs (AMD EPYC).", "r²SCAN+rVV10, PBEsol, LDA, RPBE, TASK band edges of the film's bulk crystal in VASP (4 atoms): 60 s on 32 vCPUs (AMD EPYC).", "HSE06 band edges of the film's bulk crystal in VASP (4 atoms): 144 s on 32 vCPUs (AMD EPYC).", "r²SCAN+rVV10 Berry phases and PBEsol optical permittivity of the film's bulk crystal in VASP (4 atoms): 251 s on 32 vCPUs (AMD EPYC).", "r²SCAN+rVV10 relaxation of an electrode's bulk crystal in VASP (2 atoms): 324 s on 16 vCPUs (AMD EPYC).", "search for an interface's structure with the learned potential PET-MAD, 2 runs (74 atoms): 218 to 317 s each on 32 vCPUs (AMD EPYC, Intel Xeon).", "first relaxation of a capacitor with the learned potential PET-MAD, 7 runs (90 to 106 atoms): 18 to 29 s each on 8 vCPUs (AMD EPYC, Intel Xeon).", "r²SCAN+rVV10 relaxation of a capacitor in VASP, with steps from PET-MAD, 7 runs (90 to 106 atoms): 4,423 to 11,785 s each on 32 vCPUs (AMD EPYC, Intel Xeon).", "r²SCAN+rVV10 single point of a capacitor in VASP, with Bader charges by critic2 (106 atoms): 2,949 s on 32 vCPUs (Intel Xeon).", "PBEsol, LDA, RPBE single points of a capacitor in VASP (106 atoms): 4,769 s on 32 vCPUs (Intel Xeon).", "PBEsol single point of a capacitor in VASP (106 atoms): 3,541 s on 32 vCPUs (Intel Xeon).", "r²SCAN+rVV10 band edges and Berry phase of a crystal that repeats the film's middle in VASP (4 atoms): 38 s on 32 vCPUs (AMD EPYC)."]}